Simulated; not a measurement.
{"fragment": "SiF2I", "formula": "SiF2I", "face": "Ti₅Si₃(0001)", "about": "Part of a network of reactions for the thermal atomic layer deposition of Ti5Si3 on itself. The slab was cut from the crystal at rev-vdW-DF2's lattice (a = 7.444, c = 5.105 Å), and is 7.7 Å thick, with its lowest 53% of atoms held and Si and Ti outermost. In rev-vdW-DF2 it had the lowest surface energy of 13 endings of 3 low-index faces that aren't polar, each in its smallest cell, at chemical potentials midway between those of the film's equilibria with its two neighbouring solids. It's a magnet in rev-vdW-DF2, with up to 0.3 μB on an atom, and the learned potentials that proposed its structures take no spin. In rev-vdW-DF2's tests of this slab with Cl, CO and an adatom, a finer k-mesh than the energies' moved an energy of adsorption by up to 0.005 eV (0.2%), and more held layers by 0.08 eV (3.8%), where the percentages are of those energies' mean size. The moments lie in the slab's held underside, and the calculated crystal has none. They vary by a few μB a cell with the method and the k-mesh, at little cost in energy. r²SCAN+rVV10 would make the clean slab a stronger magnet, and 10 meV an atom lower than without spin, but that state isn't used.", "method": "Plane-wave PAW DFT. rev-vdW-DF2 made the structures and vibrations, from starts that learned potentials proposed, and r²SCAN+rVV10, optB88-vdW and RPBE are single points on those structures. optB88-vdW is close kin to rev-vdW-DF2, so their agreement shows little, and RPBE has no dispersion, so it binds large fragments too weakly. A star marks what is adsorbed. Each fragment is alone in its cell on a clean face, where a film that grows is crowded and rough. Energies are electronic, with no zero-point energy unless they say so. The slab is Ti54Si36, with its lowest 48 atoms held, in a cell of 1.44 nm² by 25 Å, with a dipole correction. Its k-mesh is 2×2 shifted for structures and 3×3 shifted for energies, which are extrapolated from a Gaussian smearing of 0.2 eV. Each energy had a search for lower electronic states. rev-vdW-DF2's also tested for a magnet, and the other methods have spin only where it found one. Free molecules and solids were relaxed in rev-vdW-DF2 too, in cells and meshes of their own, and each method has one cutoff for them and the slab. Atoms count as bonded within 1.22 times the sum of their covalent radii plus 0.1 Å, and hollows of different stacking aren't told apart. Wavenumbers are with the slab held still, so by the reduced mass the stretch of a bond to one of its atoms is too low, by up to about half where that atom is much the lighter.", "search": "The learned potential PET-MAD relaxed 112 starts, which were made by docking it at random sites. It then tried 64 changes to the lowest. Another learned potential relaxed 144 more starts. DFT relaxed 5 of the proposed structures.", "known_errors": ["Against 9 binding energies of H, O and small molecules on Ru, Rh and Ir, derived from measurements, the mean absolute error was 0.33 eV (29% of the mean size) in rev-vdW-DF2, 0.49 (43%) in r²SCAN+rVV10, 0.33 (29%) in optB88-vdW and 0.29 (25%) in RPBE. In rev-vdW-DF2, all of them were too strong. RPBE's error is mostly that of NH₃ and two alkanes, which it binds too weakly or not at all. In rev-vdW-DF2, 7 differences between them of over 0.2 eV (0.61 on average) were 25% off, and 100% had the right sign. So rev-vdW-DF2 missed our pass mark (0.2 eV and 25%, with differences under 50% off and 85% right in sign). Trends between faces are barely tested. No measured case had a halogen, a precursor or a large ligand, or was on Mo or a compound.", "A random 75 early fragments were searched again, about three times as hard and from another seed. In rev-vdW-DF2 that found a state over 0.1 eV lower (3% of a mean formation energy) in 6 of them, by at most 0.8 eV. The larger ones among them had had about 50 to 65 starts on PET-MAD, where later ones have 112."], "first_starts_that_became_something_else_on_PET-MAD": {"SiF2* + I*": 37, "SiFI* + F*": 10}, "formation_energy_eV": {"reaction": "2 HF(g) + SiH4(g) + HI(g) → SiF2I* + 3.5 H2(g)", "rev-vdW-DF2": -5.37, "r²SCAN+rVV10": -5.65, "optB88-vdW": -5.47, "RPBE": -4.12, "range": "1.53 eV, 30% of their mean size (0.28 eV without RPBE)", "signs": "agree"}, "in_rev-vdW-DF2": {"bonded": "F to 1 Ti (×2); Si to 3 Ti; I to 1 Ti", "bonds_to_the_slab_Å": {"F1–Ti(s)": [2.47], "Si2–Ti(s)": [2.59, 2.62, 2.62], "F3–Ti(s)": [2.51], "I4–Ti(s)": [3.01]}, "own_bonds_Å": {"F1–Si2": 1.66, "Si2–F3": 1.65, "Si2–I4": 2.55}, "bader_charge_e": -0.84, "bader_charges_e": {"F1": -0.87, "Si2": 1.32, "F3": -0.87, "I4": -0.43}, "work_function_eV": {"clean": 4.54, "with_it": 4.67}, "d_band_centre_of_the_bonded_atoms_when_clean_eV": 0.95, "moment_of_the_cell_μB": {"clean": 2.07, "with_it": 2.81}, "largest_move_of_a_slab_atom_Å": 0.13, "wavenumbers_cm-1": "31 48 78 85 133 159 189 192 298 344 701 750", "structure_Å": "F1 0.00 0.00 2.30; Si2 -0.05 1.53 1.67; F3 1.30 2.24 2.32; I4 -1.98 2.64 2.92; Ti(s) -0.07 -0.34 -0.15; Ti(s) -1.70 2.49 -0.07; Ti(s) 1.56 2.49 -0.16"}, "doubts": ["Some of these results are doubtful; see the notes after them."], "notes_on_the_results": {"doubts": ["It has no spin in r²SCAN+rVV10, which would make the slab a stronger magnet. Its energy includes rev-vdW-DF2's change with spin less the clean slab's, of -0.01 eV.", "It had the program's warning on its electronic state: unconfirmed state.", "In DFT 2 of its 5 starts didn't stay whole, and the lowest of those became SiF2* + I*, so this minimum may be a high and short-lived one, whose energy is no guide to how strongly the face binds it."]}, "run_times": ["a search for a fragment's poses with the learned potential PET-MAD (94 atoms): 796 s on 16 vCPUs (Intel Xeon).", "relaxations with a learned potential, and not DFT (94 atoms): 20 s on one shared H100.", "rev-vdW-DF2 relaxation of a slab, 6 runs (90 to 94 atoms): 360 to 1,427 s each on 16 vCPUs (AMD EPYC, Intel Xeon).", "rev-vdW-DF2 single point on a slab, with a search for lower electronic states, 5 runs (90 to 94 atoms): 38 to 9,352 s each on 16 vCPUs (AMD EPYC, Intel Xeon).", "r²SCAN+rVV10 single point on a slab, with a search for lower electronic states, 2 runs (90 to 94 atoms): 333 to 334 s each on 16 vCPUs (AMD EPYC, Intel Xeon).", "optB88-vdW single point on a slab, with a search for lower electronic states, 2 runs (90 to 94 atoms): 889 to 1,313 s each on 16 vCPUs (AMD EPYC, Intel Xeon).", "RPBE single point on a slab, with a search for lower electronic states, 2 runs (90 to 94 atoms): 560 to 1,175 s each on 16 vCPUs (AMD EPYC).", "rev-vdW-DF2 force constants of an adsorbate by finite differences in the DFT code (94 atoms): 899 s on 16 vCPUs (AMD EPYC)."]}